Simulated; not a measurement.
{"formula": "Li4TbY3S8", "space_group": "R-3m", "property": "band gap", "method": {"name": "HSE06, without phonons or spin–orbit coupling", "program": "our DFT code", "known_error": "In our tests on six semiconductors with 4f electrons in the core, HSE06's gap was narrower than the measured one, mostly an edge of absorption, by 0.35 eV on average and by up to 0.6."}, "notes": ["Whether the gap is direct is left open, since the calculated cell is nearly 4 copies of a smaller one, whose bands it folds together.", "Real 4f levels can lie within the gap, and absorb light below it.", "The remaining notes are on the crystal's structure and ground state.", "Tb is calculated as trivalent, with its 4f electrons held in the core, so their moment and levels are left out. Its PAW file is pslibrary's, regenerated with an added f projector that was set by agreement with VASP."], "values": {"band_gap_eV": 2.88, "gap_type": null, "least_direct_gap_eV": null}, "structure": {"cell": {"a": 7.826, "c": 18.527}, "sites": [["Li", "3a", 0, 0, 0], ["Li", "9e", 0.5, 0, 0], ["Tb", "3b", 0, 0, 0.5], ["Y", "9d", 0.5, 0, 0.5], ["S", "6c", 0, 0, 0.2499], ["S", "18h", 0.1662, 0.8338, 0.0833]], "relaxed_in": "r²SCAN", "starting_structure": "a calculated one from the Alexandria database"}, "ground_state": {"method": "r²SCAN", "program": "our DFT code", "energy_above_hull_meV_per_atom": 0, "band_gap_eV": 2.35, "magnetic_order_without_4f_moments": "none"}, "run_times": {"this_property": ["Our DFT code, HSE06 single point with band energies (16 atoms, 3×3×3 k-mesh, bands at 3 k-points): 51 s on 16 vCPUs (Intel Xeon)."]}}